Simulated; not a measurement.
{"formula": "BaSrMnSe3", "space_group": "Pnma", "property": "infrared spectrum", "method": {"name": "r²SCAN+rVV10, from the harmonic vibrations at Γ and the Born charges, with those charges from Berry phases, and with the electronic permittivity in HSE06", "program": "dft", "known_error": "In our tests of r²SCAN on 200 measured infrared and Raman lines of 41 crystals, half of the frequencies were within 1.6% and nine in ten within 7%, soft ones worst, but no intensity was compared with a measurement; none of those tests was on a magnet."}, "notes": ["By symmetry, the optical modes are 12Ag + 6B1g + 12B2g + 6B3g, seen in Raman spectra alone; 11B1u + 5B2u + 11B3u, seen in infrared spectra alone; and 6Au, seen in neither.", "Only a few kinds of bond are examined in naming a mode's motion, so it may also stretch others.", "The magnetic order has less symmetry than the atoms, and the modes are averaged over its domains, so any splitting that it causes is left out.", "The lines are at their harmonic, transverse frequencies. Stability away from Γ wasn't calculated. Intensities are areas, averaged over directions and for a mole of the formula as it's written. A relative one has the largest as 100, and is null where symmetry forbids the line. Brackets give the direction of the field that is absorbed. Only the main shares of the kinetic energy are given.", "The remaining notes are on the crystal's structure and ground state.", "Without a U, the gap in r²SCAN+rVV10 of a compound with moments on an open d shell can be several times too narrow.", "r²SCAN+rVV10 can choose the wrong magnetic order, or give one to a crystal that really has none."], "caution": "Some of these results are doubtful; see the notes after them.", "structure": {"cell": {"a": 8.972, "b": 4.302, "c": 17.705}, "sites": [["Ba", "4c", 0.2396, 0.25, 0.0408], ["Sr", "4c", 0.0774, 0.25, 0.7821], ["Mn", "4c", 0.1286, 0.25, 0.3639], ["Se", "4c", 0.0048, 0.25, 0.6016], ["Se", "4c", 0.1854, 0.25, 0.226], ["Se", "4c", 0.3823, 0.25, 0.4206]], "relaxed_in": "r²SCAN+rVV10", "starting_structure": "a calculated one from the Open Quantum Materials Database"}, "values": {"infrared_active_lines": 27, "strongest_line_cm-1": 125, "its_intensity_km_per_mol": 201, "total_intensity_km_per_mol": 1092, "highest_polar_longitudinal_frequency_cm-1": 251, "lines": [{"frequency_cm-1": 34, "symmetry": "Au", "relative_intensity": null, "raman_active": false, "kinetic_energy": "Ba 50%, Se 40%"}, {"frequency_cm-1": 38, "symmetry": "Ag", "relative_intensity": null, "raman_active": true, "kinetic_energy": "Se 46%, Sr 33%"}, {"frequency_cm-1": 40, "symmetry": "B1g", "relative_intensity": null, "raman_active": true, "kinetic_energy": "Se 54%, Sr 37%"}, {"frequency_cm-1": 43, "symmetry": "B1u (∥ c)", "relative_intensity": 0, "raman_active": false, "kinetic_energy": "Ba 50%, Se 38%"}, {"frequency_cm-1": 56, "symmetry": "B3g", "relative_intensity": null, "raman_active": true, "kinetic_energy": "Ba 69%, Se 28%"}, {"frequency_cm-1": 57, "symmetry": "B1g", "relative_intensity": null, "raman_active": true, "kinetic_energy": "Ba 71%, Se 28%"}, {"frequency_cm-1": 58, "symmetry": "B2u (∥ b)", "relative_intensity": 0, "raman_active": false, "kinetic_energy": "Se 46%, Ba 32%, Sr 22%"}, {"frequency_cm-1": 62, "symmetry": "B2g", "relative_intensity": null, "raman_active": true, "kinetic_energy": "Se 44%, Sr 35%"}, {"frequency_cm-1": 66, "symmetry": "B3u (∥ a)", "relative_intensity": 0, "raman_active": false, "kinetic_energy": "Sr 40%, Se 36%, Ba 22%"}, {"frequency_cm-1": 68, "symmetry": "Ag", "relative_intensity": null, "raman_active": true, "kinetic_energy": "Ba 51%, Se 29%"}, {"frequency_cm-1": 69, "symmetry": "B2g", "relative_intensity": null, "raman_active": true, "kinetic_energy": "Se 47%, Ba 27%, Mn 22%"}, {"frequency_cm-1": 71, "symmetry": "B3u (∥ a)", "relative_intensity": 0, "raman_active": false, "kinetic_energy": "Se 52%, Ba 35%"}, {"frequency_cm-1": 71, "symmetry": "Ag", "relative_intensity": null, "raman_active": true, "kinetic_energy": "Ba 36%, Sr 31%, Se 30%"}, {"frequency_cm-1": 73, "symmetry": "B2g", "relative_intensity": null, "raman_active": true, "kinetic_energy": "Ba 72%, Se 20%"}, {"frequency_cm-1": 80, "symmetry": "B3g", "relative_intensity": null, "raman_active": true, "kinetic_energy": "Se 59%, Mn 37%"}, {"frequency_cm-1": 82, "symmetry": "Ag", "relative_intensity": null, "raman_active": true, "kinetic_energy": "Se 45%, Sr 32%, Mn 17%"}, {"frequency_cm-1": 83, "symmetry": "B3u (∥ a)", "relative_intensity": 0, "raman_active": false, "kinetic_energy": "Sr 41%, Se 29%, Ba 25%"}, {"frequency_cm-1": 85, "symmetry": "B1u (∥ c)", "relative_intensity": 13, "raman_active": false, "kinetic_energy": "Se 87%"}, {"frequency_cm-1": 86, "symmetry": "Au", "relative_intensity": null, "raman_active": false, "kinetic_energy": "Se 56%, Mn 27%"}, {"frequency_cm-1": 89, "symmetry": "B1g", "relative_intensity": null, "raman_active": true, "kinetic_energy": "Se 60%, Mn 33%"}, {"frequency_cm-1": 92, "symmetry": "B2u (∥ b)", "relative_intensity": 2, "raman_active": false, "kinetic_energy": "Se 53%, Mn 34%"}, {"frequency_cm-1": 93, "symmetry": "Au", "relative_intensity": null, "raman_active": false, "kinetic_energy": "Sr 68%, Se 20%"}, {"frequency_cm-1": 94, "symmetry": "B3g", "relative_intensity": null, "raman_active": true, "kinetic_energy": "Sr 81%"}, {"frequency_cm-1": 96, "symmetry": "B2g", "relative_intensity": null, "raman_active": true, "kinetic_energy": "Se 78%"}, {"frequency_cm-1": 98, "symmetry": "B3g", "relative_intensity": null, "raman_active": true, "kinetic_energy": "Se 94%"}, {"frequency_cm-1": 99, "symmetry": "B3u (∥ a)", "relative_intensity": 4, "raman_active": false, "kinetic_energy": "Se 62%, Mn 18%"}, {"frequency_cm-1": 100, "symmetry": "Au", "relative_intensity": null, "raman_active": false, "kinetic_energy": "Se 77%"}, {"frequency_cm-1": 101, "symmetry": "Ag", "relative_intensity": null, "raman_active": true, "kinetic_energy": "Se 40%, Ba 37%"}, {"frequency_cm-1": 103, "symmetry": "B1u (∥ c)", "relative_intensity": 0, "raman_active": false, "kinetic_energy": "Se 35%, Ba 32%, Sr 23%"}, {"frequency_cm-1": 104, "symmetry": "B3u (∥ a)", "relative_intensity": 1, "raman_active": false, "kinetic_energy": "Se 54%, Sr 23%"}, {"frequency_cm-1": 107, "symmetry": "B1u (∥ c)", "relative_intensity": 21, "raman_active": false, "kinetic_energy": "Sr 42%, Se 25%, Mn 20%"}, {"frequency_cm-1": 108, "symmetry": "B2u (∥ b)", "relative_intensity": 7, "raman_active": false, "kinetic_energy": "Se 61%, Ba 33%"}, {"frequency_cm-1": 110, "symmetry": "Ag", "relative_intensity": null, "raman_active": true, "kinetic_energy": "Se 70%, Sr 25%"}, {"frequency_cm-1": 110, "symmetry": "B2g", "relative_intensity": null, "raman_active": true, "kinetic_energy": "Se 41%, Mn 33%, Sr 25%"}, {"frequency_cm-1": 111, "symmetry": "B1g", "relative_intensity": null, "raman_active": true, "kinetic_energy": "Se 61%, Ba 24%"}, {"frequency_cm-1": 112, "symmetry": "B3u (∥ a)", "relative_intensity": 64, "raman_active": false, "kinetic_energy": "Se 35%, Ba 33%, Sr 26%"}, {"frequency_cm-1": 112, "symmetry": "B2g", "relative_intensity": null, "raman_active": true, "kinetic_energy": "Ba 52%, Se 40%"}, {"frequency_cm-1": 114, "symmetry": "Au", "relative_intensity": null, "raman_active": false, "kinetic_energy": "Se 61%, Ba 23%, Sr 16%"}, {"frequency_cm-1": 116, "symmetry": "B1u (∥ c)", "relative_intensity": 2, "raman_active": false, "kinetic_energy": "Ba 34%, Sr 31%, Se 23%"}, {"frequency_cm-1": 117, "symmetry": "B3g", "relative_intensity": null, "raman_active": true, "kinetic_energy": "Se 63%, Ba 21%"}, {"frequency_cm-1": 121, "symmetry": "Ag", "relative_intensity": null, "raman_active": true, "kinetic_energy": "Se 37%, Ba 36%, Sr 22%"}, {"frequency_cm-1": 124, "symmetry": "B1u (∥ c)", "relative_intensity": 57, "raman_active": false, "kinetic_energy": "Sr 48%, Se 30%, Ba 21%"}, {"frequency_cm-1": 125, "symmetry": "B2u (∥ b)", "relative_intensity": 100, "raman_active": false, "kinetic_energy": "Se 49%, Sr 48%"}, {"frequency_cm-1": 125, "symmetry": "B1g", "relative_intensity": null, "raman_active": true, "kinetic_energy": "Se 51%, Sr 44%"}, {"frequency_cm-1": 126, "symmetry": "B2g", "relative_intensity": null, "raman_active": true, "kinetic_energy": "Sr 56%, Se 29%"}, {"frequency_cm-1": 127, "symmetry": "B1u (∥ c)", "relative_intensity": 18, "raman_active": false, "kinetic_energy": "Se 66%, Sr 22%"}, {"frequency_cm-1": 134, "symmetry": "Ag", "relative_intensity": null, "raman_active": true, "kinetic_energy": "Se 60%, Sr 32%"}, {"frequency_cm-1": 134, "symmetry": "B3u (∥ a)", "relative_intensity": 47, "raman_active": false, "kinetic_energy": "Se 59%, Sr 39%"}, {"frequency_cm-1": 137, "symmetry": "Ag", "relative_intensity": null, "raman_active": true, "kinetic_energy": "Se 78%"}, {"frequency_cm-1": 141, "symmetry": "B2g", "relative_intensity": null, "raman_active": true, "kinetic_energy": "Se 57%, Sr 40%"}, {"frequency_cm-1": 148, "symmetry": "B1u (∥ c)", "relative_intensity": 17, "raman_active": false, "kinetic_energy": "Se 91%"}, {"frequency_cm-1": 148, "symmetry": "B2g", "relative_intensity": null, "raman_active": true, "kinetic_energy": "Se 85%"}, {"frequency_cm-1": 157, "symmetry": "B3u (∥ a)", "relative_intensity": 4, "raman_active": false, "kinetic_energy": "Se 77%, Ba 19%"}, {"frequency_cm-1": 166, "symmetry": "Ag", "relative_intensity": null, "raman_active": true, "kinetic_energy": "Se 88%"}, {"frequency_cm-1": 168, "symmetry": "B1u (∥ c)", "relative_intensity": 0, "raman_active": false, "kinetic_energy": "Se 82%"}, {"frequency_cm-1": 168, "symmetry": "B2g", "relative_intensity": null, "raman_active": true, "kinetic_energy": "Se 76%"}, {"frequency_cm-1": 173, "symmetry": "B3u (∥ a)", "relative_intensity": 4, "raman_active": false, "kinetic_energy": "Se 76%, Ba 15%"}, {"frequency_cm-1": 215, "symmetry": "B2u (∥ b)", "relative_intensity": 80, "raman_active": false, "kinetic_energy": "Mn 55%, Se 45%", "motion": "stretches Mn–Se"}, {"frequency_cm-1": 215, "symmetry": "Au", "relative_intensity": null, "raman_active": false, "kinetic_energy": "Mn 54%, Se 45%", "motion": "stretches Mn–Se"}, {"frequency_cm-1": 216, "symmetry": "B1g", "relative_intensity": null, "raman_active": true, "kinetic_energy": "Mn 53%, Se 46%", "motion": "stretches Mn–Se"}, {"frequency_cm-1": 216, "symmetry": "B3g", "relative_intensity": null, "raman_active": true, "kinetic_energy": "Mn 53%, Se 46%", "motion": "stretches Mn–Se"}, {"frequency_cm-1": 225, "symmetry": "B3u (∥ a)", "relative_intensity": 2, "raman_active": false, "kinetic_energy": "Mn 62%, Se 38%", "motion": "stretches Mn–Se"}, {"frequency_cm-1": 225, "symmetry": "Ag", "relative_intensity": null, "raman_active": true, "kinetic_energy": "Mn 61%, Se 38%", "motion": "stretches Mn–Se"}, {"frequency_cm-1": 227, "symmetry": "B1u (∥ c)", "relative_intensity": 12, "raman_active": false, "kinetic_energy": "Mn 60%, Se 39%", "motion": "stretches Mn–Se"}, {"frequency_cm-1": 233, "symmetry": "B3u (∥ a)", "relative_intensity": 49, "raman_active": false, "kinetic_energy": "Mn 62%, Se 36%", "motion": "stretches Mn–Se"}, {"frequency_cm-1": 236, "symmetry": "B2g", "relative_intensity": null, "raman_active": true, "kinetic_energy": "Mn 60%, Se 39%", "motion": "stretches Mn–Se"}, {"frequency_cm-1": 237, "symmetry": "B1u (∥ c)", "relative_intensity": 37, "raman_active": false, "kinetic_energy": "Mn 59%, Se 38%", "motion": "stretches Mn–Se"}, {"frequency_cm-1": 240, "symmetry": "Ag", "relative_intensity": null, "raman_active": true, "kinetic_energy": "Mn 60%, Se 37%", "motion": "stretches Mn–Se"}, {"frequency_cm-1": 250, "symmetry": "B2g", "relative_intensity": null, "raman_active": true, "kinetic_energy": "Mn 52%, Se 44%", "motion": "stretches Mn–Se"}]}, "ground_state": {"method": "r²SCAN+rVV10", "program": "dft", "energy_above_hull_meV_per_atom": 12, "magnetic_order": "antiferromagnetic"}, "notes_on_the_results": {"notes": ["Those differ slightly, which adds to the error of any difference between the runs, and can by itself fail a check.", "The field's k-mesh was a little too coarse. So HSE06's response is corrected by half of the change that PBEsol+U shows from that mesh to a converged one, since HSE06's electronic permittivity changed by about that share in our tests. Uncorrected, the mean electronic permittivity is 5.23. In our tests HSE06's electronic permittivity was 5% below the measured one in MnO, and 7 to 25% below PBEsol+U's in four oxides.", "The second strongest line, at 215 cm⁻¹, is 80% as strong as the strongest, so a small error could make them change places.", "The Born charges, as means over directions and each element's atoms, are 2.73 for Ba, 2.40 for Sr, 1.65 for Mn and −2.26 for Se. A line's dipole needn't follow from the mean Born charges, since their principal values run from 1.79 to 2.77 for Sr and from −2.89 to −1.75 for Se."]}, "run_times": {"this_property": ["r²SCAN+rVV10 finite-difference Γ-point phonons with their ground state (48 atoms, 12 k-points, spin-polarised): 33 min on 16 vCPUs (AMD EPYC).", "r²SCAN+rVV10 single point with Berry-phase polarisation, 37 runs (48 atoms, 32 k-points, spin-polarised): 83 s to 4.9 min each on 16 vCPUs, summing to 1.8 h.", "HSE06 single point (48 atoms, 4 k-points, spin-polarised): 2.0 min on 16 vCPUs (AMD EPYC).", "HSE06 DFPT permittivity and Born charges with their ground state (48 atoms, 4 k-points, spin-polarised): 8.2 h on 32 vCPUs (Intel Xeon).", "PBEsol+U single point, 2 runs (48 atoms, spin-polarised): 18 s (8 k-points) and 2.8 min (36 k-points) on 16 vCPUs.", "PBEsol+U single point with band energies, 2 runs (48 atoms, 36 k-points, spin-polarised): 44 s (bands at 5 k-points) and 83 s (bands at 34 k-points) on 16 vCPUs (AMD EPYC).", "PBEsol+U DFPT permittivity and Born charges with their ground state (48 atoms, 4 k-points, spin-polarised): 24 min on 16 vCPUs (Intel Xeon).", "PBEsol+U DFPT permittivity and Born charges with their ground state (48 atoms, 12 k-points, further k-points of its own for the field's response, spin-polarised): 3.0 min on 16 vCPUs (AMD EPYC).", "Together these used 309 vCPU-hours."]}}